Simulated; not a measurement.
{"formula": "HgCl", "space_group": "I4/mmm", "property": "relaxed structure and ground state", "method": {"name": "PBE", "program": "VASP 6.6.1", "in_general": "The crystal is relaxed with density functional theory in VASP, a plane-wave PAW code, using PBE, a GGA functional, with spin. DFT starts from a learned potential's guess (PET-MAD or PET-OMat) where that lies near the starting structure, and from the starting structure too where the guess goes far. A few collinear magnetic orders are tried wherever a moment survives, and the relaxation keeps the starting symmetry unless such an order lowers it. All this is at 0 K, for perfectly ordered crystals, without zero-point energy, spin–orbit coupling, a Hubbard U or long-range dispersion forces. VASP gives the energies, forces and stresses, and our own optimiser moves the atoms and the cell, with the stress corrected for the finite cutoff."}, "values": {"volume_Å3_per_atom": 31.55, "density_g_per_cm3": 6.21, "formation_energy_eV_per_atom": -0.588, "band_gap_eV": 2.88, "least_direct_gap_eV": 3.3, "magnetic_order": "none"}, "structure": {"cell": {"a": 4.78, "c": 11.046}, "sites": [["Hg", "4e", 0, 0, 0.1173], ["Cl", "4e", 0, 0, 0.3367]], "relaxed_in": "PBE", "starting_structure": "a measured one from the Crystallography Open Database", "before_relaxation": {"space_group": "I4/mmm", "cell": {"a": 4.479, "c": 10.905}, "sites": [["Hg", "4e", 0, 0, 0.119], ["Cl", "4e", 0, 0, 0.3356]]}}, "measured": ["Measured at an unlisted temperature: a = 4.479 Å and c = 10.905 Å (Calos et al., Zeitschrift für Kristallographie 187, 305, 1989; COD 9008395). The relaxed volume is 15.4% larger. In the measured cell, the relaxed fractional coordinates put every atom within 0.02 Å of its measured place."], "notes_on_the_results": {"notes": ["Relaxed HgCl: space group I4/mmm, 4 atoms in the primitive cell, 31.55 Å³ per atom, 6.21 g/cm³", "Neighbours: Hg has 1 Cl at 2.42 Å and 1 Hg at 2.59 Å (Cl–Hg–Hg 180°) [4 more Cl at 3.42 Å]. Cl has 1 Hg at 2.42 Å.", "The strongest bonds, judged by their lengths, form separate Hg₂Cl₂ groups, and the shortest contact between those is Hg–Cl at 3.42 Å.", "Formation energy: −0.588 eV per atom, from simple cubic Hg (space group Pm-3m, not its usual form) and Cl₂ molecules.", "Magnetism: no moments survive from a start with parallel spins.", "Band gap (PBE): 2.88 eV, indirect, from the zone-boundary point k = (0.5, 0, 0.5) to a point near k = (0, 0, 0.67). The least direct gap is 3.30 eV, at a point near k = (0.03, 0, 0.75). Here k is in the reciprocal axes of the conventional cell."]}, "run_times": {"this_calculation": ["VASP, PBE single point (4 atoms, 75 k-points, spin-polarised, light settings): 20 s on 16 vCPUs (AMD EPYC).", "The learned potential PET-OMat, finite-difference Hessian to precondition DFT's relaxation, 2 runs (4 atoms): 8 to 9 s each on 4 vCPUs.", "VASP, PBE relaxation, 2 runs (4 atoms): 38 s (147 k-points, 3 steps) and 45 s (75 k-points, 5 steps) on 16 vCPUs (AMD EPYC).", "VASP, PBE single point with band energies (4 atoms, 75 k-points, bands at 115 k-points): 37 s on 16 vCPUs (Intel Xeon).", "Together these used 38 vCPU-minutes."]}}